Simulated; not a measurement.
{"reaction": "Co(EtCp)2 → Co(EtCp) + EtCp", "what": "Loss of EtCp from bis(ethylcyclopentadienyl)cobalt as a radical, in the gas", "ligands": {"EtCp": "ethylcyclopentadienyl"}, "about": "Each species is calculated as one uncharged molecule in vacuum, in its lowest form found, whatever its form in a real solid, liquid or vapour. Molecules are chosen to fill series, and some have never been made.", "series": ["Loss of EtCp from M(EtCp)2 as a radical, in the gas", "Loss of X from CoX2 as a radical, in the gas"], "method": {"program": "The DFT code, in Gaussian basis sets, with all electrons and scalar relativity (X2C).", "structures": "Shapes, conformers and spins were searched with the learned potential OrbMol-v2. The lowest few of each spin were then relaxed in PBE0-D3(BJ), which also gave the harmonic vibrations. That used x2c-TZVPPall on C and H, and the energies' basis on other atoms.", "energies": "Single points on those structures, each with a search for lower electronic states, in x2c-TZVPPall (quadruple zeta from K on) with added diffuse functions, and with no counterpoise correction. Open shells are unrestricted, and so is a singlet where that lowers it. Each species has the spin that is lowest in ωB97M-V, which is the main method. ωB97M(2) is a double hybrid. Its second-order term can fail badly for a partly filled d shell, above all in the first row.", "thermal_terms": "An ideal gas at 1 bar, of rigid rotors with PBE0-D3(BJ)'s unscaled harmonic vibrations. The entropy of modes under about 100 cm⁻¹ is damped by Grimme's formula. Only one conformer counts, so entropies and free energies of floppy molecules are rough. All the methods share these terms, and the spin–orbit shift.", "charges_and_bond_orders": "Intrinsic charges and spin populations come from the DFT code's own form of intrinsic atomic orbitals, and bond orders are Wiberg–Mayer indices in similar orbitals.", "spin_orbit_coupling": "Only degenerate radicals' first-order lowering is counted, from their PBE0 orbitals, or for a free atom from the DFT code's built-in PBE atom."}, "check_against_measurements": "This reaction counts as unchecked, as the check had too few cases like it. On 30 measured transition metals' bond enthalpies (nearly all to F, Cl or methyl, and none of them to Zr or Hf), ωB97M-V is off by a mean of 18 kJ/mol (4.8%), and passes the marks that were set beforehand.", "check_of_the_search": "Of 139 random reactions that were searched again, with 2.5 times the effort and other random starts, 0 of 263 species and 2 of 32 saddles came out over 4 kJ/mol lower. The largest fall in a barrier was 41 kJ/mol (13%). The reaction enthalpies moved by a mean of 0.1 kJ/mol (0.04%). That leaves out 1 whose repeat hadn't ended.", "doubts": ["Some of these results are doubtful; see the notes after them."], "products_less_reactants": {"enthalpy_at_298_K_kJ_per_mol": {"ωB97M-V": 352.4, "PBE0-D3(BJ)": 348.1, "r²SCAN-D4": 389.2, "ωB97M(2)": 467.6}, "agreement": "The 4 values agree on its sign. They span 120 kJ/mol, or 34% of ωB97M-V's.", "its_parts_kJ_per_mol": {"ωB97M-V electronic energy": 365.8, "spin–orbit shift": 0.0, "PBE0-D3(BJ) zero-point energy": -15.2, "heating to 298 K": 1.8}, "PBE0-D3(BJ)_entropy_at_298_K_J_per_mol_K": 223, "ωB97M-V_Gibbs_energy_at_1_bar_kJ_per_mol": {"298 K": 286, "500 K": 240, "700 K": 195}, "D3(BJ)_dispersion's_part_of_PBE0's_value_kJ_per_mol": 27.2}, "the_broken_bond_in_PBE0-D3(BJ)": {"ligand": "EtCp", "binds": "by 5 of its 5 possible donor atoms", "distances_Å": {"Co–C": [2.072, 2.088, 2.104, 2.121, 2.134]}, "sum_of_those_bonds'_orders": 1.22, "ligand's_intrinsic_charge_e": -0.46, "ligand's_Bader_charge_e": -0.37, "electronic_energy_to_part_the_unrelaxed_fragments_kJ_per_mol": 384, "their_relaxation_afterwards_kJ_per_mol": {"the rest": -9, "the ligand": -12}}, "ceilings_on_the_rate": {"method": "A rough ceiling, as no path was searched: the equilibrium constant, times the rate at which the two products would rejoin if every collision of hard spheres 5 Å across did so, and at most kT/h. A barrier to rejoining, a change of spin or the need to line up makes the real rate lower, perhaps by powers of ten. It's the forward rate alone, in the high-pressure limit, so a small molecule at a reactor's pressure can be far slower, and a surface far faster. The rates aren't checked against measurements, and an error of 10 kJ/mol changes one 8-fold at 300 °C. The methods share their entropies, whose error can be tenfold too, and isn't in the spread.", "200 °C": {"log10_of_the_rate_per_s": {"ωB97M-V": -17.5, "PBE0-D3(BJ)": -17.0, "r²SCAN-D4": -21.5, "ωB97M(2)": -30.2}, "spread_across_methods_in_powers_of_ten": 13.2, "in_ωB97M-V": {"set_by": "the products' parting", "ΔH_kJ_per_mol": 351, "log10_of_the_prefactor_of_exp(−ΔH/RT)_per_s": 21.3}}, "300 °C": {"log10_of_the_rate_per_s": {"ωB97M-V": -10.7, "PBE0-D3(BJ)": -10.3, "r²SCAN-D4": -14.1, "ωB97M(2)": -21.2}, "spread_across_methods_in_powers_of_ten": 10.9, "in_ωB97M-V": {"set_by": "the products' parting", "ΔH_kJ_per_mol": 350, "log10_of_the_prefactor_of_exp(−ΔH/RT)_per_s": 21.2}}, "400 °C": {"log10_of_the_rate_per_s": {"ωB97M-V": -6.0, "PBE0-D3(BJ)": -5.7, "r²SCAN-D4": -8.8, "ωB97M(2)": -14.9}, "spread_across_methods_in_powers_of_ten": 9.3, "in_ωB97M-V": {"set_by": "the products' parting", "ΔH_kJ_per_mol": 349, "log10_of_the_prefactor_of_exp(−ΔH/RT)_per_s": 21.1}}}, "species": [{"species": "Co(EtCp)2", "name": "bis(ethylcyclopentadienyl)cobalt", "formula": "C14H18Co", "spin": "doublet", "⟨S²⟩_in_ωB97M-V": 0.77, "spins_tried": ["doublet", "quartet"], "electronic_energies_of_other_low_spins_over_this_one_kJ_per_mol": {"quartet": {"ωB97M-V": 18.5, "PBE0-D3(BJ)": 21.3, "r²SCAN-D4": 62.9, "ωB97M(2)": 144.6}}, "starts_relaxed": {"by the learned potential": 90, "by DFT, until clearly higher": 4}, "in_PBE0-D3(BJ)": {"bonds_to_the_centre": [{"ligand": "EtCp", "count": 2, "binds": "by 5 of its 5 possible donor atoms", "distances_Å": {"Co–C": [2.072, 2.088, 2.104, 2.121, 2.134]}, "sum_of_those_bonds'_orders": 1.22, "ligand's_intrinsic_charge_e": -0.46}], "angles_degrees": {"EtCp–Co–EtCp": [179]}, "centre's_charge_e": {"intrinsic": 0.92, "Bader": 0.74}, "centre's_intrinsic_spin_population": 0.9, "dipole_moment_D": 0.59, "highest_filled_level_eV": -4.26, "orbital_gap_eV": 3.22, "zero_point_energy_kJ_per_mol": 736.6, "entropy_at_298_K_J_per_mol_K": 504, "strongest_harmonic_infrared_bands_[cm⁻¹,km/mol]": [[809, 130], [1055, 24], [3032, 50], [3053, 45], [3128, 108]], "atoms_Å": "Co 0.000 0.000 0.000; C 0.331 -1.594 1.360; C -0.341 -0.499 1.999; C 0.154 0.222 3.211; C -0.480 1.583 3.436; C -1.603 -0.340 1.367; C -1.646 -1.228 0.272; C -0.461 -2.032 0.293; H 1.306 -1.969 1.630; H 1.241 0.323 3.144; H -0.030 -0.412 4.086; H -0.051 2.073 4.311; H -0.329 2.232 2.572; H -1.556 1.497 3.601; H -2.345 0.404 1.609; H -2.449 -1.312 -0.444; H -0.212 -2.806 -0.415; C 0.260 2.055 -0.461; C 1.519 1.418 -0.205; C 2.503 1.850 0.835; C 3.529 0.794 1.207; C 1.711 0.425 -1.201; C 0.532 0.358 -1.970; C -0.353 1.397 -1.534; H -0.159 2.864 0.117; H 3.020 2.743 0.467; H 1.958 2.171 1.727; H 4.150 0.525 0.351; H 3.042 -0.116 1.561; H 4.192 1.156 1.994; H 2.559 -0.236 -1.284; H 0.336 -0.336 -2.773; H -1.333 1.602 -1.937"}}, {"species": "Co(EtCp)", "name": "(ethylcyclopentadienyl)cobalt", "formula": "C7H9Co", "spin": "triplet", "⟨S²⟩_in_ωB97M-V": 2.016, "spins_tried": ["singlet", "triplet", "quintet"], "electronic_energies_of_other_low_spins_over_this_one_kJ_per_mol": {"quintet": {"ωB97M-V": 26.2, "PBE0-D3(BJ)": 8.7, "r²SCAN-D4": 10.9, "ωB97M(2)": 49.5}, "broken-symmetry singlet (a mixture of spins, with ⟨S²⟩ = 1.00 in ωB97M-V)": {"ωB97M-V": 56.1, "PBE0-D3(BJ)": 52.5, "r²SCAN-D4": 46.0, "ωB97M(2)": 39.6}}, "starts_relaxed": {"by the learned potential": 74, "by DFT, until clearly higher": 6}, "in_PBE0-D3(BJ)": {"bonds_to_the_centre": [{"ligand": "EtCp", "count": 1, "binds": "by 5 of its 5 possible donor atoms", "distances_Å": {"Co–C": [2.083, 2.084, 2.084, 2.087, 2.09]}, "sum_of_those_bonds'_orders": 1.22, "ligand's_intrinsic_charge_e": -0.81}], "centre's_charge_e": {"intrinsic": 0.81, "Bader": 0.59}, "centre's_intrinsic_spin_population": 1.82, "dipole_moment_D": 2.56, "highest_filled_level_eV": -5.17, "orbital_gap_eV": 3.05, "zero_point_energy_kJ_per_mol": 364.6, "entropy_at_298_K_J_per_mol_K": 382, "strongest_harmonic_infrared_bands_[cm⁻¹,km/mol]": [[789, 32], [825, 37], [3026, 33], [3110, 50], [3124, 33]], "atoms_Å": "Co 0.000 0.000 0.000; C 0.759 -0.514 -1.871; C 1.807 -0.541 -0.899; C 2.710 -1.693 -0.590; C 1.990 -3.019 -0.406; C 1.906 0.769 -0.342; C 0.926 1.602 -0.965; C 0.219 0.807 -1.908; H 0.460 -1.336 -2.505; H 3.282 -1.457 0.312; H 3.447 -1.795 -1.395; H 2.694 -3.829 -0.203; H 1.286 -2.965 0.429; H 1.421 -3.289 -1.298; H 2.634 1.080 0.392; H 0.772 2.653 -0.778; H -0.571 1.150 -2.559"}}, {"species": "EtCp", "name": "ethylcyclopentadienyl radical", "formula": "C7H9", "smiles": "CCC1=CC=C[CH]1", "spin": "doublet", "⟨S²⟩_in_ωB97M-V": 0.765}], "notes_on_the_results": {"doubts": ["The reaction energy by ωB97M(2) lies 78 kJ/mol outside the range of ωB97M-V, PBE0-D3(BJ) and r²SCAN-D4. Either side may be wrong, as where one determinant describes a species badly.", "In ωB97M-V the quartet of Co(EtCp)2 is only 18 kJ/mol higher, which is too little to be sure of its spin."]}, "run_times": ["search over shapes, conformers and spins, with the learned potential OrbMol-v2, 3 runs (16 to 33 atoms): 31 to 649 s each on 4 vCPUs (AMD EPYC).", "PBE0-D3(BJ) relaxations and vibrations, in the DFT code (33 atoms): 2,020 s on 16 vCPUs (AMD EPYC).", "single points in four functionals, with PBE0's charges and bond orders, in the DFT code, 2 runs (33 atoms): 584 to 701 s each on 16 vCPUs (AMD EPYC).", "PBE0-D3(BJ) relaxations and vibrations, in the DFT code, 2 runs (16 to 17 atoms): 40 to 1,952 s each on 8 vCPUs (AMD EPYC).", "single points in four functionals, with PBE0's charges and bond orders, in the DFT code, 4 runs (16 to 17 atoms): 56 to 844 s each on 8 vCPUs (AMD EPYC).", "PBE0-D3(BJ) single points of the two unrelaxed fragments, in the DFT code (17 atoms): 35 s on 8 vCPUs (AMD EPYC)."]}